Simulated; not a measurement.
{"formula": "BiAlBr6", "space_group": "P-1", "property": "spin–orbit splittings at the band edges", "method": {"name": "r²SCAN with spin–orbit coupling", "program": "dft", "known_error": "In our tests on 11 semiconductors with no atom heavier than tellurium, r²SCAN's split-off energies were typically 5% under the measured ones (in Carrier and Wei, arXiv:cond-mat/0403409), while its gaps are usually too narrow, and its spin splittings have had only one test against measurement (Sakano et al., arXiv:1205.3005)."}, "notes": ["The bands, and so the gap, were made self-consistent with spin–orbit coupling, with no atom moved.", "The crystal has an inversion, which with time reversal keeps every level twofold, so no band's spins are split.", "The remaining notes are on the crystal's structure and ground state.", "Without spin–orbit coupling, the gap in r²SCAN+rVV10 of a compound of Pb, Bi or Po can be far wider than the real one, as it is in PbTe and Bi₂Te₃.", "With spin–orbit coupling a gap in r²SCAN+rVV10 is usually too narrow, so it needn't be nearer the real one than the gap without."], "structure": {"cell": {"a": 7.604, "b": 7.715, "c": 9.662, "alpha": 103.99, "beta": 102.38, "gamma": 100.58}, "sites": [["Bi", "2i", 0.0196, 0.1968, 0.2075], ["Al", "2i", 0.2253, 0.3198, 0.6563], ["Br", "2i", 0.0869, 0.7588, 0.4597], ["Br", "2i", 0.2033, 0.9328, 0.0936], ["Br", "2i", 0.2102, 0.469, 0.1444], ["Br", "2i", 0.3194, 0.6314, 0.7926], ["Br", "2i", 0.3186, 0.1559, 0.8154], ["Br", "2i", 0.3672, 0.2589, 0.464]], "relaxed_in": "r²SCAN+rVV10", "starting_structure": "a measured one from the Crystallography Open Database"}, "values": {"r²SCAN_gap_without_the_coupling_eV": 3.06, "r²SCAN_gap_with_the_coupling_eV": 2.26, "valence_top_at": "Γ", "conduction_bottom_at": "Γ", "valence_spin_splitting_meV": 0, "valence_spin_splitting_coefficient_α_eV_Å": 0, "conduction_spin_splitting_meV": 0, "conduction_spin_splitting_coefficient_α_eV_Å": 0}, "ground_state": {"method": "r²SCAN+rVV10", "program": "dft", "energy_above_hull_meV_per_atom": 1, "magnetic_order": "none"}, "notes_on_the_results": {"notes": ["Without the coupling, neither edge is a threefold level that lies clear of the other bands, so no split-off energy is given."]}, "run_times": {"this_property": ["r²SCAN single point (16 atoms, 18 k-points): 9 s on 4 vCPUs (AMD EPYC).", "r²SCAN single point (16 atoms, 96 k-points): 13 s on 16 vCPUs (AMD EPYC).", "r²SCAN single point with band energies (16 atoms, 18 k-points, bands at 106 k-points): 11 s on 16 vCPUs (AMD EPYC).", "r²SCAN single point with band energies (16 atoms, 18 k-points, bands at 7 k-points): 11 s on 4 vCPUs (AMD EPYC).", "r²SCAN+SOC single point with band energies (16 atoms, 18 k-points, with a search for the band edges over many further k-points): 19 s on 16 vCPUs (AMD EPYC).", "Together these used 13 vCPU-minutes."]}}